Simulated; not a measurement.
{"series": "A film of wurtzite Al₀.₆₇Sc₀.₃₃N (0001), 8 cation planes thick, at the polar bulk's lattice, on Al(111) and under a second electrode", "what_changes": "the top electrode", "about": "These values are gathered from the members' own records, and the series may have further members that aren't given here. A pair of members is compared in the methods that have both. The methods disagree on it if two put it in opposite orders, each by more than any stated margin, and it's otherwise too close to tell if one is within that margin. Signs are counted likewise. A percentage is null where the mean size is within the margin. Agreement between methods doesn't show that they're right.", "quantities": [{"quantity": "the electron barrier at the top electrode, with the polarisation pointing towards it, with HSE06's band edges, in eV", "methods_and_checks": ["Each is a shorted, periodic stack at 0 K, relaxed in r²SCAN+rVV10 in VASP from one domain, with interfaces that the learned potential PET-MAD proposed. The other methods are single points on that structure. The electrodes are strained onto the film, by amounts and in cells that can differ between members. An alloy is one ordered arrangement. A stack with an electrode of pure Fe, Co or Ni has collinear spin, and any other has no spin, even if it's magnetic. A barrier is the distance from the Fermi level to the film's band edge, extrapolated to its outermost cations along the straight line of the electrostatic potential at its middle's atoms, whose slope is the field. In a polar (001) fluorite that line is fitted with a tail from each face, which falls to 31% a plane, so its field is the one that the middle would have without the faces' distortions. The values with HSE06's edges are r²SCAN+rVV10's, moved by HSE06's shift of the edge in the film's bulk, so for one bulk their changes are r²SCAN+rVV10's own. These ideal interfaces miss our marks against measured ones, which are rough, oxidised and full of defects. Our 52 barriers with HSE06's edges are a mean of 0.6 eV (28%) off, counting three that we couldn't calculate as wholly wrong, and their changes between electrodes 0.47 eV (94%), with 71% of signs right. In GaN the Fermi level always came out too near the valence band, by up to 1.2 eV. In our own tests, HSE06 in the whole stack differed from its edges alone by a mean of 0.15 eV, and by up to 0.7 (25%). An electrode twice as thick moved two stacks' barriers by up to 0.07 eV (3%), and Quantum ESPRESSO matched VASP's PBEsol barriers to a mean of 0.01 eV (under 1%). Faces of nearly the same energy can have very different barriers, and the search can miss a lower one. Between HfO₂, Hf₀.₅Zr₀.₅O₂ and ZrO₂ on one electrode, beyond the usual shift between those films, 30% of the barriers differed by over 0.25 eV (14% of their mean), and the worst by 2.5 eV, which can reverse the change on switching. So such a difference may come from the face that was found, and not from the film or electrode."], "members": [{"member": "Al(111)", "note": "Its cell has 28 Å², with an electrode strained by up to 1%. It has doubts on a distorted electrode.", "HSE06's edges on r²SCAN+rVV10's line-up": 1.47}, {"member": "Ru(0001)", "note": "Its cell has 83 Å², with an electrode strained by up to 1%. It has doubts on a distorted electrode.", "HSE06's edges on r²SCAN+rVV10's line-up": 2.18}]}, {"quantity": "the electron barrier at the top electrode, with the polarisation pointing towards it, in eV", "methods_and_checks": ["Each is a shorted, periodic stack at 0 K, relaxed in r²SCAN+rVV10 in VASP from one domain, with interfaces that the learned potential PET-MAD proposed. The other methods are single points on that structure. The electrodes are strained onto the film, by amounts and in cells that can differ between members. An alloy is one ordered arrangement. A stack with an electrode of pure Fe, Co or Ni has collinear spin, and any other has no spin, even if it's magnetic. A barrier is the distance from the Fermi level to the film's band edge, extrapolated to its outermost cations along the straight line of the electrostatic potential at its middle's atoms, whose slope is the field. In a polar (001) fluorite that line is fitted with a tail from each face, which falls to 31% a plane, so its field is the one that the middle would have without the faces' distortions. These ideal interfaces miss our marks against measured ones, which are rough, oxidised and full of defects. Our 52 barriers with HSE06's edges are a mean of 0.6 eV (28%) off, counting three that we couldn't calculate as wholly wrong, and their changes between electrodes 0.47 eV (94%), with 71% of signs right. In GaN the Fermi level always came out too near the valence band, by up to 1.2 eV. In our own tests, HSE06 in the whole stack differed from its edges alone by a mean of 0.15 eV, and by up to 0.7 (25%). An electrode twice as thick moved two stacks' barriers by up to 0.07 eV (3%), and Quantum ESPRESSO matched VASP's PBEsol barriers to a mean of 0.01 eV (under 1%). Faces of nearly the same energy can have very different barriers, and the search can miss a lower one. Between HfO₂, Hf₀.₅Zr₀.₅O₂ and ZrO₂ on one electrode, beyond the usual shift between those films, 30% of the barriers differed by over 0.25 eV (14% of their mean), and the worst by 2.5 eV, which can reverse the change on switching. So such a difference may come from the face that was found, and not from the film or electrode."], "members": [{"member": "Al(111)", "note": "Its cell has 28 Å², with an electrode strained by up to 1%. It has doubts on a distorted electrode.", "r²SCAN+rVV10": 1.14, "PBEsol": 0.87, "LDA": 0.81, "RPBE": 0.99, "TASK": 1.49}, {"member": "Ru(0001)", "note": "Its cell has 83 Å², with an electrode strained by up to 1%. It has doubts on a distorted electrode.", "r²SCAN+rVV10": 1.84, "PBEsol": 1.56, "LDA": 1.5, "RPBE": 1.65, "TASK": 2.24}], "agreement": {"margin": 0.05, "all methods": {"on_each_member's_sign": {"agree": 2, "disagree": 0}, "on_each_pair's_order": {"agree": 1, "disagree": 0}}, "PBEsol against r²SCAN+rVV10": {"on_each_member's_sign": {"agree": 2, "disagree": 0}, "on_each_pair's_order": {"agree": 1, "disagree": 0}, "mean_difference": -0.275, "mean_absolute_difference_as_percent_of_the_mean_size": 18.5, "mean_absolute_difference_in_changes_between_members_as_percent_of_their_mean_size": 1.4}, "LDA against r²SCAN+rVV10": {"on_each_member's_sign": {"agree": 2, "disagree": 0}, "on_each_pair's_order": {"agree": 1, "disagree": 0}, "mean_difference": -0.335, "mean_absolute_difference_as_percent_of_the_mean_size": 22.5, "mean_absolute_difference_in_changes_between_members_as_percent_of_their_mean_size": 1.4}, "RPBE against r²SCAN+rVV10": {"on_each_member's_sign": {"agree": 2, "disagree": 0}, "on_each_pair's_order": {"agree": 1, "disagree": 0}, "mean_difference": -0.17, "mean_absolute_difference_as_percent_of_the_mean_size": 11.4, "mean_absolute_difference_in_changes_between_members_as_percent_of_their_mean_size": 5.7}, "TASK against r²SCAN+rVV10": {"on_each_member's_sign": {"agree": 2, "disagree": 0}, "on_each_pair's_order": {"agree": 1, "disagree": 0}, "mean_difference": 0.375, "mean_absolute_difference_as_percent_of_the_mean_size": 25.2, "mean_absolute_difference_in_changes_between_members_as_percent_of_their_mean_size": 7.1}}}, {"quantity": "the electron barrier at the top electrode, with the polarisation pointing away from it, with HSE06's band edges, in eV", "methods_and_checks": ["Each is a shorted, periodic stack at 0 K, relaxed in r²SCAN+rVV10 in VASP from one domain, with interfaces that the learned potential PET-MAD proposed. The other methods are single points on that structure. The electrodes are strained onto the film, by amounts and in cells that can differ between members. An alloy is one ordered arrangement. A stack with an electrode of pure Fe, Co or Ni has collinear spin, and any other has no spin, even if it's magnetic. A barrier is the distance from the Fermi level to the film's band edge, extrapolated to its outermost cations along the straight line of the electrostatic potential at its middle's atoms, whose slope is the field. In a polar (001) fluorite that line is fitted with a tail from each face, which falls to 31% a plane, so its field is the one that the middle would have without the faces' distortions. The values with HSE06's edges are r²SCAN+rVV10's, moved by HSE06's shift of the edge in the film's bulk, so for one bulk their changes are r²SCAN+rVV10's own. These ideal interfaces miss our marks against measured ones, which are rough, oxidised and full of defects. Our 52 barriers with HSE06's edges are a mean of 0.6 eV (28%) off, counting three that we couldn't calculate as wholly wrong, and their changes between electrodes 0.47 eV (94%), with 71% of signs right. In GaN the Fermi level always came out too near the valence band, by up to 1.2 eV. In our own tests, HSE06 in the whole stack differed from its edges alone by a mean of 0.15 eV, and by up to 0.7 (25%). An electrode twice as thick moved two stacks' barriers by up to 0.07 eV (3%), and Quantum ESPRESSO matched VASP's PBEsol barriers to a mean of 0.01 eV (under 1%). Faces of nearly the same energy can have very different barriers, and the search can miss a lower one. Between HfO₂, Hf₀.₅Zr₀.₅O₂ and ZrO₂ on one electrode, beyond the usual shift between those films, 30% of the barriers differed by over 0.25 eV (14% of their mean), and the worst by 2.5 eV, which can reverse the change on switching. So such a difference may come from the face that was found, and not from the film or electrode."], "members": [{"member": "Al(111)", "note": "Its cell has 28 Å², with an electrode strained by up to 1%. It has doubts on a distorted electrode.", "HSE06's edges on r²SCAN+rVV10's line-up": 1.31}, {"member": "Ru(0001)", "note": "Its cell has 83 Å², with an electrode strained by up to 1%. It has doubts on a distorted electrode.", "HSE06's edges on r²SCAN+rVV10's line-up": 1.68}]}, {"quantity": "the electron barrier at the top electrode, with the polarisation pointing away from it, in eV", "methods_and_checks": ["Each is a shorted, periodic stack at 0 K, relaxed in r²SCAN+rVV10 in VASP from one domain, with interfaces that the learned potential PET-MAD proposed. The other methods are single points on that structure. The electrodes are strained onto the film, by amounts and in cells that can differ between members. An alloy is one ordered arrangement. A stack with an electrode of pure Fe, Co or Ni has collinear spin, and any other has no spin, even if it's magnetic. A barrier is the distance from the Fermi level to the film's band edge, extrapolated to its outermost cations along the straight line of the electrostatic potential at its middle's atoms, whose slope is the field. In a polar (001) fluorite that line is fitted with a tail from each face, which falls to 31% a plane, so its field is the one that the middle would have without the faces' distortions. These ideal interfaces miss our marks against measured ones, which are rough, oxidised and full of defects. Our 52 barriers with HSE06's edges are a mean of 0.6 eV (28%) off, counting three that we couldn't calculate as wholly wrong, and their changes between electrodes 0.47 eV (94%), with 71% of signs right. In GaN the Fermi level always came out too near the valence band, by up to 1.2 eV. In our own tests, HSE06 in the whole stack differed from its edges alone by a mean of 0.15 eV, and by up to 0.7 (25%). An electrode twice as thick moved two stacks' barriers by up to 0.07 eV (3%), and Quantum ESPRESSO matched VASP's PBEsol barriers to a mean of 0.01 eV (under 1%). Faces of nearly the same energy can have very different barriers, and the search can miss a lower one. Between HfO₂, Hf₀.₅Zr₀.₅O₂ and ZrO₂ on one electrode, beyond the usual shift between those films, 30% of the barriers differed by over 0.25 eV (14% of their mean), and the worst by 2.5 eV, which can reverse the change on switching. So such a difference may come from the face that was found, and not from the film or electrode."], "members": [{"member": "Al(111)", "note": "Its cell has 28 Å², with an electrode strained by up to 1%. It has doubts on a distorted electrode.", "r²SCAN+rVV10": 0.97, "PBEsol": 0.74, "LDA": 0.69, "RPBE": 0.85, "TASK": 1.29}, {"member": "Ru(0001)", "note": "Its cell has 83 Å², with an electrode strained by up to 1%. It has doubts on a distorted electrode.", "r²SCAN+rVV10": 1.34, "PBEsol": 1.05, "LDA": 1.02, "RPBE": 1.15, "TASK": 1.73}], "agreement": {"margin": 0.05, "all methods": {"on_each_member's_sign": {"agree": 2, "disagree": 0}, "on_each_pair's_order": {"agree": 1, "disagree": 0}}, "PBEsol against r²SCAN+rVV10": {"on_each_member's_sign": {"agree": 2, "disagree": 0}, "on_each_pair's_order": {"agree": 1, "disagree": 0}, "mean_difference": -0.26, "mean_absolute_difference_as_percent_of_the_mean_size": 22.5, "mean_absolute_difference_in_changes_between_members_as_percent_of_their_mean_size": 16.2}, "LDA against r²SCAN+rVV10": {"on_each_member's_sign": {"agree": 2, "disagree": 0}, "on_each_pair's_order": {"agree": 1, "disagree": 0}, "mean_difference": -0.3, "mean_absolute_difference_as_percent_of_the_mean_size": 26.0, "mean_absolute_difference_in_changes_between_members_as_percent_of_their_mean_size": 10.8}, "RPBE against r²SCAN+rVV10": {"on_each_member's_sign": {"agree": 2, "disagree": 0}, "on_each_pair's_order": {"agree": 1, "disagree": 0}, "mean_difference": -0.155, "mean_absolute_difference_as_percent_of_the_mean_size": 13.4, "mean_absolute_difference_in_changes_between_members_as_percent_of_their_mean_size": 18.9}, "TASK against r²SCAN+rVV10": {"on_each_member's_sign": {"agree": 2, "disagree": 0}, "on_each_pair's_order": {"agree": 1, "disagree": 0}, "mean_difference": 0.355, "mean_absolute_difference_as_percent_of_the_mean_size": 30.7, "mean_absolute_difference_in_changes_between_members_as_percent_of_their_mean_size": 18.9}}}, {"quantity": "the upward polarisation in the film's middle, as a share of the bulk's at the same strain, after relaxing from the upward state", "methods_and_checks": ["Each is a shorted, periodic stack at 0 K, relaxed in r²SCAN+rVV10 in VASP from one domain, with interfaces that the learned potential PET-MAD proposed. The other methods are single points on that structure. The electrodes are strained onto the film, by amounts and in cells that can differ between members. An alloy is one ordered arrangement. A stack with an electrode of pure Fe, Co or Ni has collinear spin, and any other has no spin, even if it's magnetic. The barriers' changes on switching also miss our mark. Eight are a mean of 0.7 eV (130%) from measured ones, which is worse than guessing no change. SrRuO₃'s screening length on BaTiO₃ is 2.1 and 3.4 times two measured ones. An electrode twice as thick moved two stacks' changes by 0.05 eV (14 and 10%). Faces of nearly the same energy can have very different barriers, and the search can miss a lower one. Between HfO₂, Hf₀.₅Zr₀.₅O₂ and ZrO₂ on one electrode, beyond the usual shift between those films, 30% of the barriers differed by over 0.25 eV (14% of their mean), and the worst by 2.5 eV, which can reverse the change on switching. So such a difference may come from the face that was found, and not from the film or electrode."], "members": [{"member": "Al(111)", "note": "Its cell has 28 Å², with an electrode strained by up to 1%. It has doubts on a distorted electrode.", "r²SCAN+rVV10": 1.01}, {"member": "Ru(0001)", "note": "Its cell has 83 Å², with an electrode strained by up to 1%. It has doubts on a distorted electrode.", "r²SCAN+rVV10": 1.05}]}, {"quantity": "the top electrode's electron barrier with the polarisation pointing away from it, less that with it pointing towards it, in eV", "methods_and_checks": ["Each is a shorted, periodic stack at 0 K, relaxed in r²SCAN+rVV10 in VASP from one domain, with interfaces that the learned potential PET-MAD proposed. The other methods are single points on that structure. The electrodes are strained onto the film, by amounts and in cells that can differ between members. An alloy is one ordered arrangement. A stack with an electrode of pure Fe, Co or Ni has collinear spin, and any other has no spin, even if it's magnetic. A barrier is the distance from the Fermi level to the film's band edge, extrapolated to its outermost cations along the straight line of the electrostatic potential at its middle's atoms, whose slope is the field. In a polar (001) fluorite that line is fitted with a tail from each face, which falls to 31% a plane, so its field is the one that the middle would have without the faces' distortions. A cubic electrode on a perovskite starts from one registry in both polarities, and otherwise each polarity has its own lowest interfaces. A change in their bonding can outweigh the imperfect screening, and reverse the sign. The barriers' changes on switching also miss our mark. Eight are a mean of 0.7 eV (130%) from measured ones, which is worse than guessing no change. SrRuO₃'s screening length on BaTiO₃ is 2.1 and 3.4 times two measured ones. An electrode twice as thick moved two stacks' changes by 0.05 eV (14 and 10%). Faces of nearly the same energy can have very different barriers, and the search can miss a lower one. Between HfO₂, Hf₀.₅Zr₀.₅O₂ and ZrO₂ on one electrode, beyond the usual shift between those films, 30% of the barriers differed by over 0.25 eV (14% of their mean), and the worst by 2.5 eV, which can reverse the change on switching. So such a difference may come from the face that was found, and not from the film or electrode."], "members": [{"member": "Al(111)", "note": "Its cell has 28 Å², with an electrode strained by up to 1%. It has doubts on a distorted electrode.", "r²SCAN+rVV10": -0.16, "PBEsol": -0.13, "LDA": -0.12, "RPBE": -0.14, "TASK": -0.2}, {"member": "Ru(0001)", "note": "Its cell has 83 Å², with an electrode strained by up to 1%. It has doubts on a distorted electrode.", "r²SCAN+rVV10": -0.51, "PBEsol": -0.51, "LDA": -0.49, "RPBE": -0.5, "TASK": -0.51}], "agreement": {"margin": 0.05, "all methods": {"on_each_member's_sign": {"agree": 2, "disagree": 0}, "on_each_pair's_order": {"agree": 1, "disagree": 0}}, "PBEsol against r²SCAN+rVV10": {"on_each_member's_sign": {"agree": 2, "disagree": 0}, "on_each_pair's_order": {"agree": 1, "disagree": 0}, "mean_difference": 0.015, "mean_absolute_difference_as_percent_of_the_mean_size": 4.5, "mean_absolute_difference_in_changes_between_members_as_percent_of_their_mean_size": 8.6}, "LDA against r²SCAN+rVV10": {"on_each_member's_sign": {"agree": 2, "disagree": 0}, "on_each_pair's_order": {"agree": 1, "disagree": 0}, "mean_difference": 0.03, "mean_absolute_difference_as_percent_of_the_mean_size": 9.0, "mean_absolute_difference_in_changes_between_members_as_percent_of_their_mean_size": 5.7}, "RPBE against r²SCAN+rVV10": {"on_each_member's_sign": {"agree": 2, "disagree": 0}, "on_each_pair's_order": {"agree": 1, "disagree": 0}, "mean_difference": 0.015, "mean_absolute_difference_as_percent_of_the_mean_size": 4.5, "mean_absolute_difference_in_changes_between_members_as_percent_of_their_mean_size": 2.9}, "TASK against r²SCAN+rVV10": {"on_each_member's_sign": {"agree": 2, "disagree": 0}, "on_each_pair's_order": {"agree": 1, "disagree": 0}, "mean_difference": -0.02, "mean_absolute_difference_as_percent_of_the_mean_size": 6.0, "mean_absolute_difference_in_changes_between_members_as_percent_of_their_mean_size": 11.4}}}, {"quantity": "the top electrode's effective screening length, in Å", "methods_and_checks": ["Each is a shorted, periodic stack at 0 K, relaxed in r²SCAN+rVV10 in VASP from one domain, with interfaces that the learned potential PET-MAD proposed. The other methods are single points on that structure. The electrodes are strained onto the film, by amounts and in cells that can differ between members. An alloy is one ordered arrangement. A stack with an electrode of pure Fe, Co or Ni has collinear spin, and any other has no spin, even if it's magnetic. A barrier is the distance from the Fermi level to the film's band edge, extrapolated to its outermost cations along the straight line of the electrostatic potential at its middle's atoms, whose slope is the field. In a polar (001) fluorite that line is fitted with a tail from each face, which falls to 31% a plane, so its field is the one that the middle would have without the faces' distortions. The effective screening length is ε₀ times the barrier's change on switching, over the displacement field's. A cubic electrode on a perovskite starts from one registry in both polarities, and otherwise each polarity has its own lowest interfaces. A change in their bonding can outweigh the imperfect screening, and reverse the sign. The barriers' changes on switching also miss our mark. Eight are a mean of 0.7 eV (130%) from measured ones, which is worse than guessing no change. SrRuO₃'s screening length on BaTiO₃ is 2.1 and 3.4 times two measured ones. An electrode twice as thick moved two stacks' changes by 0.05 eV (14 and 10%). Faces of nearly the same energy can have very different barriers, and the search can miss a lower one. Between HfO₂, Hf₀.₅Zr₀.₅O₂ and ZrO₂ on one electrode, beyond the usual shift between those films, 30% of the barriers differed by over 0.25 eV (14% of their mean), and the worst by 2.5 eV, which can reverse the change on switching. So such a difference may come from the face that was found, and not from the film or electrode."], "members": [{"member": "Al(111)", "note": "Its cell has 28 Å², with an electrode strained by up to 1%. It has doubts on a distorted electrode.", "r²SCAN+rVV10": -0.007}, {"member": "Ru(0001)", "note": "Its cell has 83 Å², with an electrode strained by up to 1%. It has doubts on a distorted electrode.", "r²SCAN+rVV10": -0.021}]}]}